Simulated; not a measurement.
{"formula": "TaMnB4", "space_group": "P6/mmm", "property": "Bader charges", "method": {"name": "r²SCAN, with Bader's analysis of the density", "program": "our DFT code", "known_error": "In our tests on over 100 crystals, our DFT code's and VASP's mean charges of an element differed by 0.01 e in the median, and by about 0.3 e at most, in perchlorates, where our DFT code's match a calculation with all the electrons."}, "notes": ["A Bader charge is not an oxidation state: in a salt it's usually smaller, and in an alloy it also counts how the atoms share the space.", "Our own script averages the atoms' charges, and gives any maximum of the density on a bond between two like atoms of a non-metal or metalloid to those atoms.", "Electrons between the atoms, as in an electride, count as an atom's unless the density has a maximum there.", "The values leave out spin–orbit coupling.", "The remaining notes are on the crystal's structure and ground state.", "r²SCAN can give a metal moments that are too large, or that the real one lacks, and can choose the wrong order."], "structure": {"cell": {"a": 3.032, "c": 6.452}, "sites": [["Ta", "1a", 0, 0, 0], ["Mn", "1b", 0, 0, 0.5], ["B", "4h", "1/3", "2/3", 0.261]], "relaxed_in": "r²SCAN", "starting_structure": "a calculated one from the Open Quantum Materials Database"}, "values": {"mean_charges_e": {"Ta": 1.54, "Mn": 1.0, "B": -0.63}, "mean_basin_volumes_Å3": {"Ta": 11.3, "Mn": 8.7, "B": 7.8}}, "ground_state": {"method": "r²SCAN", "program": "our DFT code", "energy_above_hull_meV_per_atom": 50, "magnetic_order": "ferromagnetic"}, "run_times": {"this_property": ["Our DFT code, r²SCAN single point with Bader charges (6 atoms, 2,048 k-points, spin-polarised): 36 s on 4 vCPUs (AMD EPYC)."]}}